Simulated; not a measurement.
{"formula": "La2RuAg", "space_group": "Fm-3m", "property": "Mössbauer parameters", "of": {"nucleus": "99Ru"}, "method": {"name": "r²SCAN", "program": "dft", "known_error": "In our tests its isomer shifts missed 11 measured ones by 0.06 mm/s on average, of a range of 1.9."}, "notes": ["The parameters are for atoms at rest. Velocities are for the γ ray of 89.4 keV.", "The isomer shift is against Ru metal, from the density at the nucleus by a straight line that is fitted to the measured shifts of 11 sites. Four of those are complex ions, which we calculated in salts of our own choice."], "structure": {"cell": {"a": 7.334}, "sites": [["La", "8c", 0.25, 0.25, 0.25], ["Ru", "4a", 0, 0, 0], ["Ag", "4b", 0.5, 0.5, 0.5]], "relaxed_in": "r²SCAN", "starting_structure": "a calculated one from the Alexandria database"}, "values": {"sites": {"Ru": {"isomer_shift_mm_per_s": 0.07, "quadrupole_coupling_mm_per_s": 0}}}, "ground_state": {"method": "r²SCAN", "program": "dft", "energy_above_hull_meV_per_atom": 98, "magnetic_order": "none"}, "notes_on_the_results": {"notes": ["By Löwdin's projections, Ru's d orbitals hold 7.54 electrons. These counts move charge from anions to cations, so they compare only between sites with like neighbours, and to about 0.03 electron."]}, "run_times": {"this_property": ["r²SCAN single point with electric field gradients, 2 runs (4 atoms): 23 s (16×16×16 k-mesh) and 45 s (22×22×22 k-mesh) on 4 vCPUs (Intel Xeon).", "r²SCAN single point (4 atoms, 13×13×13 k-mesh): 22 s on 4 vCPUs (Intel Xeon).", "Together these used 6.0 vCPU-minutes."]}}